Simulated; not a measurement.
{"defect": "a vacancy of P", "passivant": "2 F", "place": "2.0 Å into the InP from interface 1, the upper cation-terminated (001) face of InP under Al₂O₃", "stack": "Al₂O₃ on In-terminated InP(001)", "series": ["the passivants of one P vacancy (at P89, a vacancy of P) in a stack of Al₂O₃ on In-terminated InP(001), by the passivant"], "model": "The clean cell has 262 atoms and is 11.8 × 11.8 Å in the plane. It repeats 19 Å of InP and 13 Å of amorphous Al₂O₃, with no vacuum. The cell is a periodic stack of 19 Å of InP(001), at its own r²SCAN lattice in the plane, and 13 Å of amorphous Al₂O₃, of about 3.2 g/cm³. The channel's two faces have 34 In–O and 2 In–H bonds. The film has just enough oxygen to close every shell. The learned potentials NEP89 and PET-MAD melted the film and cooled it over about 140 ps, with restraints that kept the faces' chosen bonds, the layers and a small dipole, and kept it from crystallising. It was chosen from several such quenches for a clean gap and a weak field in the channel, in r²SCAN, as Al₂O₃ on cation-terminated In₀.₅Ga₀.₅As(001), whose elements were then changed. r²SCAN made and undid 12 defects in it, to let it settle, and relaxed its atoms and its period. A real interface has many local structures, and this is only one model. The disorder of so small a cell leaves a built-in field of about 0.5 V/nm in the film, in HSE06, which shifts its levels with depth.", "method": "Plane-wave PAW DFT in our DFT code, with waves that fade out about a cutoff of 510 eV and end at 561, the one k-point (¼, ¼, ¼) and 0.01 eV of Gaussian smearing. The meta-GGA r²SCAN and the screened hybrid HSE06 each relaxed all the atoms, at a fixed lattice. The learned potential PET-MAD, which knows no charge, relaxed 78 starts of the bare defect and 58 with the passivant, and proposed their forms. Rough neutral single points, and then the relaxed states' orbitals, suggested which charges could be stable with the Fermi level between about -1.6 and 2.9 eV on HSE06's scale below. No charge past ±4 was tried, nor past ±2 in a cell that differs from the clean one only by an O atom or an added H. r²SCAN relaxed the likeliest forms, and any that were built by rule, with the charge +3, +2, +1, 0, −1, −2, −3 or −4 when bare and +1, 0, −1 or −2 with the passivant. In each charge that the bare defect or the passivated one held, it also relaxed any new form among the lowest two that another learned potential found from those forms and 32 or more distortions. For the bare and the passivated defect that search had two rounds, whose starts and forms are counted together, repeats included. The second had more and other distortions, and handed up to twice as many forms to r²SCAN. HSE06 relaxed the lowest of them, and further starts. Each charge's lowest state was then solved again with a free spin and a search for lower electronic states. A charge counts only if it stays at the defect, and its periodic images are removed by this study's own solution of Komsa and Pasquarello's model for layered dielectrics. The single points are only of the charges that HSE06 holds. So small a cell can't show a shallow level. A layer's band edges are calculated apart, in the same functional on a k-mesh, and lined up by the potential at its inner atoms. They are the bulk material's, and lack a thin layer's confinement, though a monolayer's are those of the lone sheet. A crystal's have r²SCAN's shift from spin–orbit coupling, which nothing else has, and a glass's lie in the tails of its bands. No energy has vibrations or temperature.", "known_errors": "Against 10 measured activation energies of H₂'s reaction with dangling bonds and of the H's loss, with zero-point terms, HSE06 was 0.35 eV off on average (16% of their size). That missed our marks, but beat predicting no change between like cases. The others' mean misses were: HISS 0.36 eV (17%), r²SCAN 0.39 eV (18%). At the Si and Ge of a channel, its barriers counted from H₂ in the gas were on average 0.33 eV too low (21%), and its energies to free an H atom 0.48 eV too high (18%). Some of the measured barriers count from H₂ dissolved in the oxide, which could move that first error by 0.1 eV (6%) either way. Those are all in Si, SiGe, SiC or SiO₂, and no other material's, passivant's or step's energy was checked. r²SCAN's anharmonic X–H stretches were on average 2.6% from 12 measured ones, some of them on free surfaces. That failed our check, as it did no better between like cases than predicting no change. Against 10 measured levels of dangling bonds at Si and SiC under SiO₂, HSE06 was 0.58 eV off on average (28% of the gap). That failed our check, as it did no better between like cases than predicting no change. On Si its +1/0 levels were on average 0.31 eV too low (28%), and its 0/−1 levels 0.13 eV too high (12%). On SiC those of a C adatom over a second-layer C, which may not be the measured centre, were 2.01 eV too high (62%). Against 46 measured levels of main-group defects in bulk crystals, placed in the middle of such stacks' channels, HSE06 gave a value for 43, and was 0.13 eV off on average (7% of the gap). That missed our marks, but beat predicting no change between like cases. Against 24 measured levels of transition metals placed likewise, HSE06 was 0.18 eV off on average (13% of the gap). That passed our check. Against 9 measured levels in insulators, which are less surely assigned, HSE06 gave a value for 7, and was 0.54 eV off on average (8% of the insulator's calculated gap), mostly too low. That missed our marks, but beat predicting no change between like cases. Against 36 measured valence offsets at insulators, HSE06 was 0.73 eV off on average (36% of their size), mostly too low. That missed our marks, but beat predicting no change between like cases. HSE06's isotropic hyperfine couplings were a median of 22% from 9 measured ones. That missed our marks, but beat predicting no change between like cases. This stack's HSE06 barrier for electrons from the valence edge of InP into amorphous Al₂O₃, as a mean over its interfaces, is 0.16 eV (4%) over the median of 2 laboratories' measurements, which span 0.6 eV. A 4×4 k-mesh moved r²SCAN's formation energies of seven defects by up to 0.03 eV (about 1%) in a stack on Si that is 12 Å wide, and a Si vacancy's by 0.18 eV (about 5%) in one of 11 Å. The search for forms had one round unless the method says two, and it can miss a lower one, above all in a glass. After one round, a harder search put some charge over 0.1 eV lower in r²SCAN in 18 of 70 random defects, by 0.55 eV on average (19% of those formation energies) and up to 1.3. After two, a third round did so in 8 of 50 others, by 0.47 eV on average (23% of those formation energies) and up to 1.0. A state with fewer than two unpaired electrons had our DFT code's light search for lower electronic states, and its standard one lowered none of 180 such states. In 139 defects, VASP's r²SCAN levels on the same structures differed by 0.02 eV on average (0.8% of the first layer's HSE06 gap). In 73 cases drawn at random, a wider search from another seed found a passivated form over 0.1 eV lower in r²SCAN for 21, by up to 3.44 eV (74% of its binding energy). In 69 cases, VASP's r²SCAN binding energy on the same structures differed by 0.03 eV on average (0.5%).", "notes": ["The lone interstitial: In HSE06's charge +1 it brings the new bonds P42–F263 and In53–F263. In HSE06's charge −1 it brings the new bonds In67–F263 and In70–F263.", "At a level outside the gap of InP, one of the two charges would in time give its carrier to those bands. It stays at the defect here, since this thin cell's gap is wider or its own atoms hold it.", "Bare: In HSE06 these atoms have left their sites in the clean stack, by up to 1.7 Å: in charge +1, 0 and −1, In99. The energies and levels of such a charge include that rearrangement.", "Bare: In charge +1 the atoms ended in different forms in HSE06 and r²SCAN, so part of their difference is one of structure.", "With the passivant: In HSE06's charge −1 the stack has rebonded well beyond the defect, and an atom over 5 Å away has moved by over 1 Å. Its energy and levels include that rearrangement.", "Bare: In a separate study, in a cell of twice the area, charge 0 didn't stay at the defect or gave no result, so it may be bound only by the small cell.", "Bare: In HSE06's charge −1 the atoms that have moved or rebonded reach nearly or right across the cell, so that form may need its own periodic images. "], "conventions": "Edges, levels and orbitals count from each functional's own valence edge of InP, where that layer comes nearest to the bare defect, though a lone interstitial inside that layer counts from the edge at its own place. A built-in field makes that edge vary with depth, which moves any energy that changes the charge. A binding energy is what it takes to remove the passivant, and a reaction energy is negative where passivation gives energy off. An energy at an edge or at mid-gap has the Fermi level there in InP, and each defect in its lowest held charge. Atoms keep their numbers in the clean stack, added ones follow those, and z runs across the layers. Each near atom is at its periodic image nearest the defect, so a bond may cross the cell's edge. An IAO charge is an atom's charge in our DFT code's intrinsic atomic orbitals.", "band_edges_eV": {"HSE06": {"InP": {"valence": 0.0, "conduction": 1.32}, "amorphous Al₂O₃": {"valence": -1.73, "conduction": 3.7}}, "HISS": {"InP": {"valence": 0.0, "conduction": 1.7}, "amorphous Al₂O₃": {"valence": -2.2, "conduction": 4.31}}, "TASK": {"InP": {"valence": 0.0, "conduction": 1.78}, "amorphous Al₂O₃": {"valence": -1.27, "conduction": 4.85}}, "r²SCAN": {"InP": {"valence": 0.0, "conduction": 1.0}, "amorphous Al₂O₃": {"valence": -1.17, "conduction": 3.21}}, "G₀W₀ from HSE06, in the bulk crystal, on HSE06's scale, with no like correction to the defect's levels": {"known_error": "G₀W₀'s edges aren't shown to be better than the hybrids'. It has no vertex terms or vibrations, its gap of Si is 1.41 eV, or 26% over the 1.12 measured at room temperature, and a start from r²SCAN made seven crystals' gaps 6 to 15% narrower.", "InP": {"valence": -0.57, "conduction": 0.9}}}, "binding_energy_eV": {"against 2 free F atoms": {"with both in charge +1": {"HSE06": 8.83, "HISS": 9.06, "r²SCAN": 9.4}, "with both in charge 0": {"HSE06": 8.61, "HISS": 8.83, "r²SCAN": 9.22}, "with both in charge −1": {"HSE06": 9.28, "HISS": 9.54, "r²SCAN": 9.88}, "at the valence edge": {"HSE06": 8.83, "HISS": 8.78, "r²SCAN": 9.4}, "at mid-gap": {"HSE06": 8.83, "HISS": 9.06, "r²SCAN": 9.4}, "at the conduction edge": {"HSE06": 9.28, "HISS": 9.54, "r²SCAN": 9.88}}, "against 2 separate atoms of interstitial F, as found at one place 9.1 Å into the InP": {"at the valence edge, where HSE06 gives that the charge +1": {"HSE06": 2.86, "r²SCAN": 3.48}, "at mid-gap, where HSE06 gives that the charge −1": {"HSE06": 2.92, "r²SCAN": 2.48}, "at the conduction edge, where HSE06 gives that the charge −1": {"HSE06": 2.06, "r²SCAN": 1.96}}}, "reaction_energy_at_mid-gap_eV": {"exchanging atoms with F₂ molecules": {"HSE06": -7.27, "HISS": -7.76, "r²SCAN": -7.69}, "from 2 HF, giving off H₂": {"HSE06": -1.46, "HISS": -1.68, "r²SCAN": -2.06}}, "effect on the gap of InP": {"bare, it has a deep level in the gap; with the passivant, it has a deep level in the gap": ["HSE06", "HISS", "TASK", "r²SCAN"]}, "lowest_held_charges_as_the_Fermi_level_rises_through_that_gap": {"bare": {"HSE06": ["+1", "0", "−1"], "HISS": ["+3", "+1", "0", "−1"], "TASK": ["+1", "0", "−1"], "r²SCAN": ["+1", "0", "−1"]}, "passivated": {"HSE06": ["+1", "−1"], "HISS": ["+1", "−1"], "TASK": ["+1", "−1"], "r²SCAN": ["+1", "−1"]}}, "charge_transition_levels_eV": {"bare": {"+3/+2, which are never the lowest together in HSE06": {"HSE06": 0.58, "HISS": 0.73, "TASK": 0.13, "r²SCAN": 0.24}, "+3/+1": {"HSE06": -0.01, "HISS": 0.14, "TASK": -0.28, "r²SCAN": -0.33}, "+2/+1, which are never the lowest together in HSE06": {"HSE06": -0.6, "HISS": -0.46, "TASK": -0.68, "r²SCAN": -0.9}, "+1/0": {"HSE06": 1.2, "HISS": 1.42, "TASK": 0.94, "r²SCAN": 0.88}, "0/−1": {"HSE06": 1.26, "HISS": 1.54, "TASK": 1.15, "r²SCAN": 0.99}}, "passivated": {"+1/0, which are never the lowest together in HSE06": {"HSE06": 1.42, "HISS": 1.65, "TASK": 1.3, "r²SCAN": 1.06}, "+1/−1": {"HSE06": 1.0, "HISS": 1.24, "TASK": 0.87, "r²SCAN": 0.69}, "0/−1, which are never the lowest together in HSE06": {"HSE06": 0.59, "HISS": 0.83, "TASK": 0.45, "r²SCAN": 0.33}}}, "agreement_of_the_functionals": {"spread_of_the_binding_energy_at_mid-gap": "0.57 eV, or 6% of HSE06's binding energy", "all_give_the_reaction_with_the_elements_one_sign": true}, "bare_at_mid-gap_in_HSE06": [{"charge": "+1", "net_spin_moment_mu_B": 0, "atoms": [{"atom": "In98", "bonds_angstrom": {"O110": 2.084, "O107": 2.119, "P90": 2.456, "In99": 2.872}, "bond_angles_degrees": [89.0, 91.9, 93.4, 100.6, 116.3, 150.6], "iao_charge": 0.68, "iao_charge_in_the_clean_stack": 0.81}, {"atom": "In84", "bonds_angstrom": {"P74": 2.483, "P75": 2.503, "P92": 2.515}, "bond_angles_degrees": [115.3, 118.7, 119.3], "iao_charge": 0.42, "iao_charge_in_the_clean_stack": 0.33}, {"atom": "In81", "bonds_angstrom": {"P94": 2.463, "P78": 2.516, "P73": 2.54}, "bond_angles_degrees": [111.4, 115.6, 129.1], "iao_charge": 0.43, "iao_charge_in_the_clean_stack": 0.33}, {"atom": "In99", "bonds_angstrom": {"O105": 2.105, "O111": 2.166, "O137": 2.17, "In98": 2.872}, "bond_angles_degrees": [84.2, 86.6, 88.1, 91.3, 107.0, 163.9], "iao_charge": 0.79, "iao_charge_in_the_clean_stack": 1.0}, {"atom": "P94", "bonds_angstrom": {"In81": 2.463, "In102": 2.532, "In86": 2.554}, "bond_angles_degrees": [90.2, 102.8, 108.9], "iao_charge": -0.38, "iao_charge_in_the_clean_stack": -0.35}, {"atom": "In97", "bonds_angstrom": {"O109": 2.042, "O107": 2.088, "O112": 2.181, "P91": 2.548}, "bond_angles_degrees": [82.7, 96.8, 106.8, 114.1, 116.5, 138.3], "iao_charge": 1.05, "iao_charge_in_the_clean_stack": 0.86}, {"atom": "P96", "bonds_angstrom": {"In104": 2.482, "In83": 2.517, "In88": 2.545}, "bond_angles_degrees": [95.1, 98.4, 102.0], "iao_charge": -0.34, "iao_charge_in_the_clean_stack": -0.31}, {"atom": "O184", "bonds_angstrom": {"Al202": 1.715, "Al143": 1.772, "Al207": 1.836}, "bond_angles_degrees": [89.7, 129.2, 134.8], "iao_charge": -0.92, "iao_charge_in_the_clean_stack": -0.9}], "distances_across_the_defect_angstrom": {"In98–In99": 2.87, "In84–In99": 3.87, "In98–In81": 4.51, "In98–In84": 4.6, "In81–In99": 4.89, "In84–In81": 5.16}, "new_bonds_angstrom": {"In97–O112": 2.18, "In98–In99": 2.87, "In99–O137": 2.17, "Al143–O184": 1.77}, "broken_bonds_angstrom": {"P94–In97": 3.56, "P96–In99": 4.15, "In99–O184": 3.58, "O112–Al143": 3.01}, "largest_move_of_a_host_atom_angstrom": {"within 5 Å": 1.57, "beyond": 1.12}, "localised_orbitals": [{"eV": 1.72, "spin": "both", "filling": 0.0, "share_on_the_near_atoms": 0.64, "largest_shares": {"In84": 0.28, "In98": 0.07, "In99": 0.07, "P75": 0.06}}, {"eV": 1.96, "spin": "both", "filling": 0.0, "share_on_the_near_atoms": 0.48, "largest_shares": {"In81": 0.2, "In84": 0.05, "P73": 0.04, "P78": 0.04}}, {"eV": 2.52, "spin": "both", "filling": 0.0, "share_on_the_near_atoms": 0.43, "largest_shares": {"In99": 0.11, "In98": 0.08, "In84": 0.06, "P90": 0.05}}], "included_correction_for_periodic_images_eV": 0.05}], "passivated_in_HSE06": [{"charge": "+1", "net_spin_moment_mu_B": 0, "atoms": [{"atom": "F263", "bonds_angstrom": {"In99": 2.116, "In81": 2.229}, "bond_angles_degrees": [165.2], "iao_charge": -0.54}, {"atom": "F264", "bonds_angstrom": {"In99": 2.078, "In84": 2.224}, "bond_angles_degrees": [125.7], "iao_charge": -0.54}, {"atom": "In98", "bonds_angstrom": {"O110": 2.02, "O107": 2.054, "O113": 2.174, "P90": 2.384}, "bond_angles_degrees": [75.9, 91.0, 101.3, 106.6, 108.5, 144.7], "iao_charge": 0.98, "iao_charge_in_the_clean_stack": 0.81}, {"atom": "In84", "bonds_angstrom": {"F264": 2.224, "P74": 2.492, "P92": 2.525, "P75": 2.546}, "bond_angles_degrees": [83.2, 99.6, 114.4, 114.4, 117.6, 123.9], "iao_charge": 0.57, "iao_charge_in_the_clean_stack": 0.33}, {"atom": "In81", "bonds_angstrom": {"F263": 2.229, "P94": 2.502, "P78": 2.554, "P73": 2.618}, "bond_angles_degrees": [95.5, 100.6, 103.4, 111.4, 121.6, 125.4], "iao_charge": 0.58, "iao_charge_in_the_clean_stack": 0.33}, {"atom": "In99", "bonds_angstrom": {"O105": 2.067, "F264": 2.078, "O111": 2.081, "F263": 2.116, "O137": 2.213}, "iao_charge": 1.39, "iao_charge_in_the_clean_stack": 1.0}, {"atom": "P94", "bonds_angstrom": {"In81": 2.502, "In102": 2.526, "In86": 2.541}, "bond_angles_degrees": [95.8, 102.8, 105.4], "iao_charge": -0.38, "iao_charge_in_the_clean_stack": -0.35}, {"atom": "In97", "bonds_angstrom": {"O109": 2.034, "O107": 2.121, "O112": 2.314, "P91": 2.539}, "bond_angles_degrees": [79.5, 95.1, 101.8, 103.0, 115.9, 148.1], "iao_charge": 0.98, "iao_charge_in_the_clean_stack": 0.86}], "distances_across_the_defect_angstrom": {"In84–In99": 3.83, "In98–In99": 4.06, "In81–In99": 4.31, "In98–In81": 4.74, "In84–In81": 4.83, "In98–In84": 5.38}, "new_bonds_angstrom": {"In81–F263": 2.23, "In84–F264": 2.22, "In97–O112": 2.31, "In98–O113": 2.17, "In99–O137": 2.21, "In99–F263": 2.12, "In99–F264": 2.08, "Al143–O184": 1.79}, "broken_bonds_angstrom": {"P94–In97": 3.18, "P96–In99": 3.73, "In99–O184": 3.35, "In101–O113": 2.72, "O112–Al143": 2.96}, "largest_move_of_a_host_atom_angstrom": {"within 5 Å": 1.27, "beyond": 0.47}, "included_correction_for_periodic_images_eV": 0.02, "near_atoms_angstrom": {"F263": [-1.17, -0.02, -0.02], "F264": [1.31, 0.62, -0.1], "In99": [-0.05, 1.09, 1.4], "In81": [-1.83, -1.43, -1.61], "O111": [-0.88, 0.06, 3.0], "In84": [1.7, 1.84, -1.92], "O107": [-0.1, -2.61, 1.98], "In98": [1.81, -2.51, 1.23], "O105": [-0.18, 3.15, 1.44], "O137": [1.63, 1.43, 2.79], "Al145": [-0.51, -1.65, 3.41], "O110": [2.81, -1.17, 2.35], "P96": [-2.9, 2.94, -0.16], "P73": [-0.12, -2.65, -3.17], "P94": [-2.95, -3.04, -0.05], "Al248": [2.95, 0.33, 3.16], "P74": [2.92, 0.15, -3.3], "P78": [-3.03, 0.17, -3.19], "P75": [-0.1, 3.12, -3.19], "P92": [3.05, 3.25, -0.32], "P90": [3.24, -3.23, -0.54], "H114": [-3.91, -0.47, 2.5], "In85": [4.39, -1.25, -1.76], "In102": [-4.49, -1.54, 1.29], "In97": [-0.8, -4.59, 1.71], "O113": [2.57, -3.68, 2.9], "P91": [-0.26, -5.65, -0.54], "O109": [-1.88, -4.64, 3.43], "In86": [-4.42, -4.13, -1.81], "O112": [1.04, 5.94, 2.27]}}, {"charge": "0", "net_spin_moment_mu_B": 1, "atoms": [{"atom": "F263", "bonds_angstrom": {"In99": 2.144, "In81": 2.194}, "bond_angles_degrees": [159.5], "iao_charge": -0.54}, {"atom": "F264", "bonds_angstrom": {"In99": 2.087, "In98": 2.164}, "bond_angles_degrees": [126.1], "iao_charge": -0.53}, {"atom": "In98", "bonds_angstrom": {"O110": 2.031, "O107": 2.064, "F264": 2.164, "P90": 2.39, "O113": 2.446}, "iao_charge": 1.02, "iao_charge_in_the_clean_stack": 0.81}, {"atom": "In84", "bonds_angstrom": {"P74": 2.56, "P75": 2.579, "P92": 2.595}, "bond_angles_degrees": [105.4, 109.4, 111.5], "iao_charge": 0.26, "iao_charge_in_the_clean_stack": 0.33}, {"atom": "In81", "bonds_angstrom": {"F263": 2.194, "P94": 2.5, "P78": 2.555, "P73": 2.62}, "bond_angles_degrees": [97.3, 98.5, 103.9, 110.2, 121.9, 126.1], "iao_charge": 0.57, "iao_charge_in_the_clean_stack": 0.33}, {"atom": "In99", "bonds_angstrom": {"O105": 2.083, "F264": 2.087, "O111": 2.127, "F263": 2.144, "O137": 2.289}, "iao_charge": 1.28, "iao_charge_in_the_clean_stack": 1.0}, {"atom": "P94", "bonds_angstrom": {"In81": 2.5, "In102": 2.518, "In86": 2.533}, "bond_angles_degrees": [97.4, 102.6, 103.3], "iao_charge": -0.4, "iao_charge_in_the_clean_stack": -0.35}, {"atom": "In97", "bonds_angstrom": {"O109": 2.039, "O107": 2.105, "O112": 2.241, "P91": 2.529}, "bond_angles_degrees": [81.9, 95.3, 103.6, 105.9, 116.5, 145.3], "iao_charge": 1.0, "iao_charge_in_the_clean_stack": 0.86}], "distances_across_the_defect_angstrom": {"In84–In99": 3.38, "In98–In99": 3.79, "In81–In99": 4.27, "In84–In81": 4.49, "In98–In81": 4.68, "In98–In84": 4.95}, "new_bonds_angstrom": {"In81–F263": 2.19, "In97–O112": 2.24, "In98–O113": 2.45, "In98–F264": 2.16, "In99–O137": 2.29, "In99–F263": 2.14, "In99–F264": 2.09, "Al143–O184": 1.78}, "broken_bonds_angstrom": {"P94–In97": 3.36, "P96–In99": 3.81, "In99–O184": 3.48, "O112–Al143": 2.96}, "largest_move_of_a_host_atom_angstrom": {"within 5 Å": 1.34, "beyond": 0.29}, "hirshfeld_spins": {"In84": 0.34, "In99": 0.13, "P92": 0.08, "P75": 0.07}, "hyperfine_couplings_MHz": [{"atom": "In84", "isotope": "In-115", "isotropic": 2637.7, "principal_values": [2519.6, 2527.8, 2865.6]}, {"atom": "In99", "isotope": "In-115", "isotropic": 1377.1, "principal_values": [1356.6, 1358.5, 1416.2]}, {"atom": "F264", "isotope": "F-19", "isotropic": 517.8, "principal_values": [458.5, 466.8, 628.2]}, {"atom": "F263", "isotope": "F-19", "isotropic": 300.9, "principal_values": [246.1, 252.1, 404.4]}], "localised_orbitals": [{"eV": 0.71, "spin": "up", "filling": 1.0, "share_on_the_near_atoms": 0.65, "largest_shares": {"In84": 0.27, "P92": 0.09, "In99": 0.09, "P75": 0.09}}, {"eV": 1.79, "spin": "down", "filling": 0.0, "share_on_the_near_atoms": 0.61, "largest_shares": {"In84": 0.24, "In99": 0.1, "P92": 0.07, "P75": 0.06}}], "included_correction_for_periodic_images_eV": -0.03}, {"charge": "−1", "net_spin_moment_mu_B": 0, "atoms": [{"atom": "F263", "bonds_angstrom": {"In81": 2.199, "In99": 2.206}, "bond_angles_degrees": [128.0], "iao_charge": -0.56}, {"atom": "F264", "bonds_angstrom": {"In84": 2.122, "In81": 2.291}, "bond_angles_degrees": [164.4], "iao_charge": -0.56}, {"atom": "In98", "bonds_angstrom": {"O110": 2.119, "O107": 2.183, "P90": 2.464, "In99": 2.754}, "bond_angles_degrees": [90.8, 91.9, 96.7, 99.8, 112.2, 152.4], "iao_charge": 0.62, "iao_charge_in_the_clean_stack": 0.81}, {"atom": "In84", "bonds_angstrom": {"F264": 2.122, "P74": 2.498, "P75": 2.525, "P92": 2.589}, "bond_angles_degrees": [91.5, 96.4, 109.3, 112.8, 121.1, 124.9], "iao_charge": 0.57, "iao_charge_in_the_clean_stack": 0.33}, {"atom": "In81", "bonds_angstrom": {"F263": 2.199, "F264": 2.291, "P94": 2.557, "P78": 2.562, "P73": 2.704}, "iao_charge": 0.68, "iao_charge_in_the_clean_stack": 0.33}, {"atom": "In99", "bonds_angstrom": {"O105": 2.123, "O111": 2.159, "F263": 2.206, "O137": 2.428, "In98": 2.754}, "iao_charge": 0.95, "iao_charge_in_the_clean_stack": 1.0}, {"atom": "P94", "bonds_angstrom": {"In102": 2.507, "In86": 2.527, "In81": 2.557}, "bond_angles_degrees": [100.8, 102.2, 104.5], "iao_charge": -0.41, "iao_charge_in_the_clean_stack": -0.35}, {"atom": "In97", "bonds_angstrom": {"O109": 2.066, "O107": 2.071, "O112": 2.192, "P91": 2.539}, "bond_angles_degrees": [82.0, 97.9, 103.6, 111.7, 118.8, 138.2], "iao_charge": 1.03, "iao_charge_in_the_clean_stack": 0.86}], "distances_across_the_defect_angstrom": {"In98–In99": 2.75, "In84–In99": 3.83, "In81–In99": 3.96, "In98–In81": 4.07, "In84–In81": 4.37, "In98–In84": 4.41}, "new_bonds_angstrom": {"In8–O175": 2.45, "In81–F263": 2.2, "In81–F264": 2.29, "In84–F264": 2.12, "In97–O112": 2.19, "In98–In99": 2.75, "In99–O137": 2.43, "In99–F263": 2.21, "Al143–O184": 1.77, "O165–Al213": 2.14, "Al218–O254": 2.03, "Al220–O228": 2.02}, "broken_bonds_angstrom": {"P94–In97": 3.52, "P96–In99": 4.09, "In99–O184": 3.61, "In101–O235": 2.91, "O112–Al143": 3.04, "O132–Al152": 2.6}, "largest_move_of_a_host_atom_angstrom": {"within 5 Å": 1.46, "beyond": 1.1}, "included_correction_for_periodic_images_eV": 0.03}], "higher_forms_with_the_passivant": {"charge +1": {"HSE06": [{"eV_higher": 0.06, "net_spin_moment_mu_B": 0, "new_bonds_angstrom": {"In81–F263": 2.27, "In97–O112": 2.24, "In98–F264": 2.24, "In99–O137": 2.22, "In99–F263": 2.12, "In99–F264": 2.07, "Al143–O184": 1.78}, "broken_bonds_angstrom": {"P94–In97": 3.35, "P96–In99": 3.88, "In99–O184": 3.36, "O112–Al143": 2.96}}], "r²SCAN": [{"eV_higher": 0.06, "net_spin_moment_mu_B": 0, "new_bonds_angstrom": {"In81–F263": 2.25, "In97–O112": 2.26, "In98–F264": 2.26, "In99–O137": 2.21, "In99–F263": 2.13, "In99–F264": 2.08, "Al143–O184": 1.79}, "broken_bonds_angstrom": {"P94–In97": 3.25, "P96–In99": 3.83, "In99–O184": 3.38, "O112–Al143": 2.92}}, {"eV_higher": 0.15, "net_spin_moment_mu_B": 0, "new_bonds_angstrom": {"In81–F263": 2.19, "In84–F264": 2.19, "In98–F264": 2.15, "In99–F263": 2.24}}, {"eV_higher": 0.19, "net_spin_moment_mu_B": 0, "new_bonds_angstrom": {"In81–F263": 2.22, "In81–F264": 2.22, "In84–F264": 2.14, "In98–O113": 2.22, "In99–F263": 2.15}, "broken_bonds_angstrom": {"In101–O113": 2.59}}, {"eV_higher": 0.27, "net_spin_moment_mu_B": 0, "new_bonds_angstrom": {"In81–F263": 2.16, "In84–F264": 2.15, "In98–F263": 2.21, "In99–F264": 2.2}}]}, "charge 0": {"HSE06": [{"eV_higher": 0.12, "net_spin_moment_mu_B": 1, "new_bonds_angstrom": {"In8–O175": 2.45, "In81–F264": 2.14, "In84–F263": 2.37, "In97–O112": 2.22, "In98–F263": 2.25, "In98–F264": 2.24, "In99–O137": 2.25, "In99–F263": 2.34, "Al143–O184": 1.79, "O165–Al213": 2.15, "Al218–O254": 2.03, "Al220–O228": 2.02}, "broken_bonds_angstrom": {"P94–In97": 3.32, "P96–In99": 3.73, "In99–O184": 3.39, "O112–Al143": 2.94, "O132–Al152": 2.59}}], "r²SCAN": [{"eV_higher": 0.07, "net_spin_moment_mu_B": 1, "new_bonds_angstrom": {"In8–O175": 2.42, "In81–F264": 2.15, "In84–F263": 2.36, "In97–O112": 2.24, "In98–F263": 2.24, "In98–F264": 2.24, "In99–O137": 2.26, "In99–F263": 2.33, "Al143–O184": 1.8, "O165–Al213": 2.12, "Al218–O254": 2.02, "Al220–O228": 2.01}, "broken_bonds_angstrom": {"P94–In97": 3.24, "P96–In99": 3.68, "In99–O184": 3.43, "O112–Al143": 2.89, "O132–Al152": 2.58}}, {"eV_higher": 0.12, "net_spin_moment_mu_B": 1, "new_bonds_angstrom": {"In8–O175": 2.42, "In81–F263": 2.17, "In81–F264": 2.2, "In84–F264": 2.12, "In97–O112": 2.15, "In98–In99": 2.76, "In99–O137": 2.41, "In99–F263": 2.24, "Al143–O184": 1.77, "O165–Al213": 2.11, "Al218–O254": 2.02, "Al220–O228": 2.02}, "broken_bonds_angstrom": {"P94–In97": 4.09, "P96–In99": 4.04, "In99–O184": 3.65, "O112–Al143": 3.05, "O132–Al152": 2.58}}, {"eV_higher": 0.18, "net_spin_moment_mu_B": 1, "new_bonds_angstrom": {"In81–F263": 2.19, "In84–F264": 2.14, "In97–O112": 2.21, "In98–In99": 3.11, "In99–O137": 2.26, "In99–F263": 2.16, "In99–F264": 2.14, "Al143–O184": 1.79}, "broken_bonds_angstrom": {"P94–In97": 3.42, "P96–In99": 3.94, "In99–O184": 3.47, "O112–Al143": 2.93}}, {"eV_higher": 0.3, "net_spin_moment_mu_B": 1, "new_bonds_angstrom": {"In81–F263": 2.14, "In84–F263": 2.21, "In84–F264": 2.2, "In98–F264": 2.11}}, {"eV_higher": 0.36, "net_spin_moment_mu_B": 1, "new_bonds_angstrom": {"In81–F264": 2.11, "In84–F263": 2.17, "In98–F263": 2.14, "In98–F264": 2.24}}, {"eV_higher": 0.39, "net_spin_moment_mu_B": 1, "new_bonds_angstrom": {"In81–F263": 2.18, "In84–F264": 2.08, "In97–O112": 2.24, "In98–F263": 2.16, "In99–F264": 2.16, "Al143–O184": 1.79}, "broken_bonds_angstrom": {"P94–In97": 3.26, "In99–O184": 3.25, "O112–Al143": 2.87}}, {"eV_higher": 0.5, "net_spin_moment_mu_B": 1, "new_bonds_angstrom": {"In81–F263": 2.2, "In81–F264": 2.23, "In84–In99": 2.89, "In97–O112": 2.28, "In98–O113": 2.43, "In98–F264": 2.18, "In99–O137": 2.4, "In99–F263": 2.22, "Al143–O184": 1.79}, "broken_bonds_angstrom": {"P94–In97": 3.09, "P96–In99": 3.93, "In99–O184": 3.67, "O112–Al143": 2.96}}]}, "charge −1": {"HSE06": [{"eV_higher": 0.2, "net_spin_moment_mu_B": 0, "new_bonds_angstrom": {"In8–O175": 2.45, "In81–F264": 2.2, "In84–In99": 2.96, "In97–O112": 2.21, "In98–F264": 2.2, "In99–O137": 2.19, "In103–F263": 2.19, "Al143–O184": 1.79, "O165–Al213": 2.14, "Al218–O254": 2.03, "Al220–O228": 2.01, "Al248–F263": 1.87}, "broken_bonds_angstrom": {"P94–In97": 3.32, "P96–In99": 3.87, "In99–O184": 3.63, "O112–Al143": 2.92, "O132–Al152": 2.63}}], "r²SCAN": [{"eV_higher": 0.17, "net_spin_moment_mu_B": 0, "new_bonds_angstrom": {"In8–O175": 2.42, "In81–F264": 2.19, "In84–In99": 2.94, "In97–O112": 2.23, "In98–F264": 2.2, "In99–O137": 2.19, "In103–F263": 2.19, "Al143–O184": 1.79, "O165–Al213": 2.11, "Al218–O254": 2.02, "Al220–O228": 2.01, "Al248–F263": 1.87}, "broken_bonds_angstrom": {"P94–In97": 3.24, "P96–In99": 3.83, "In99–O184": 3.63, "O112–Al143": 2.88, "O132–Al152": 2.63}}, {"eV_higher": 0.21, "net_spin_moment_mu_B": 0, "new_bonds_angstrom": {"In8–O175": 2.42, "In81–F264": 2.16, "In84–In99": 2.94, "In84–F263": 2.32, "In97–O112": 2.24, "In98–F263": 2.17, "In98–F264": 2.21, "In99–O137": 2.35, "Al143–O184": 1.8, "O165–Al213": 2.12, "O209–Al233": 2.2, "Al218–O254": 2.03, "Al220–O228": 2.01}, "broken_bonds_angstrom": {"P94–In97": 3.22, "P96–In99": 3.62, "In99–O184": 3.57, "O112–Al143": 2.9, "O132–Al152": 2.61}}, {"eV_higher": 0.39, "net_spin_moment_mu_B": 0, "new_bonds_angstrom": {"In81–F263": 2.17, "In81–F264": 2.23, "In84–In99": 2.88, "In97–O112": 2.29, "In98–O113": 2.48, "In98–F264": 2.18, "In99–O137": 2.5, "In99–F263": 2.21, "Al143–O184": 1.79}, "broken_bonds_angstrom": {"P94–In97": 3.08, "P96–In99": 3.58, "In99–O184": 3.65, "O112–Al143": 2.93}}]}}, "charges_tried_and_not_held_with_the_passivant": {"r²SCAN": {"−2": "an electron lay in the stack's own empty states, wholly or in part"}}, "run_times": ["r²SCAN relaxation in our DFT code, 24 runs (262 to 263 atoms): 101 to 813 s each on 16 vCPUs (AMD EPYC, Intel Xeon, Intel Xeon 6975P-C).", "search of the defect's forms with the learned potential PET-MAD, 6 runs (261 to 263 atoms): 183 to 430 s each on 16 vCPUs (AMD EPYC, Intel Xeon).", "r²SCAN single point with a search for lower states in our DFT code, 5 runs (262 to 263 atoms): 168 to 933 s each on 16 vCPUs (AMD EPYC, Intel Xeon).", "r²SCAN rough single points on the proposed forms in our DFT code, 16 runs (261 to 263 atoms): 67 to 236 s each on 16 vCPUs (AMD EPYC, AMD EPYC 9755, Intel Xeon, Intel Xeon 6975P-C).", "r²SCAN relaxation in our DFT code, 86 runs (261 to 263 atoms): 13 to 84 s each on one H100.", "relaxations with a learned potential, and not DFT, 23 runs (261 to 263 atoms): 5 to 22 s each on one shared H100.", "r²SCAN single point with a search for lower states in our DFT code, 12 runs (261 to 263 atoms): 14 to 21 s each on one H100.", "HSE06 relaxation in our DFT code, 6 runs (262 to 263 atoms): 188 to 951 s each on 32 vCPUs (AMD EPYC, Intel Xeon).", "HSE06 single point with a search for lower states in our DFT code (262 atoms): 54 s on one H200.", "HSE06 relaxation in our DFT code, 18 runs (261 to 263 atoms): 20 to 44 s each on one H100.", "HSE06 single point with a search for lower states in our DFT code, 8 runs (261 to 263 atoms): 45 to 52 s each on one H100.", "HISS single point with a search for lower states in our DFT code, 8 runs (261 to 263 atoms): 61 to 83 s each on one H100.", "HISS single point with a search for lower states in our DFT code (262 atoms): 61 s on one H200.", "TASK single point with a search for lower states in our DFT code, 8 runs (261 to 263 atoms): 14 to 19 s each on one H100.", "TASK single point with a search for lower states in our DFT code (262 atoms): 163 s on 16 vCPUs (AMD EPYC).", "HSE06 single point with a search for lower states in our DFT code, 3 runs (263 atoms): 778 to 1,712 s each on 32 vCPUs (AMD EPYC, Intel Xeon)."]}